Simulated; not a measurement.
{"formula": "YOF", "space_group": "P2_1/c", "property": "point defect", "of": {"defect": "F vacancy"}, "method": {"name": "r²SCAN supercell at one k-point, searched from several starting structures in PBEsol, relaxed in VASP, given its energies by single points in our DFT code, corrected for its size, and set against HSE06's band edges", "program": "VASP 6.6.1 for the supercells' structures, with our DFT code for their energies, our DFT code for the band edges and the permittivity, and pydefect 0.10.1 for the correction", "known_error": "Seven anion vacancies' levels were 0.6 eV from measured ones on average; formation energies were 0.5 eV off for Schottky and Frenkel pairs, nearly all in halides, and a like calculation of neutral oxygen vacancies was 0.8 eV off. All those tests but the oxygen vacancies' had VASP's energies for the supercells, and not our DFT code's. The cells weren't relaxed again in our DFT code, which would usually change the energies only slightly. A capture's relaxation and emission peak are more sensitive to that."}, "notes": ["Charges from +1 to −3 were calculated, in a supercell of 72 atoms whose images lie 10.2 Å apart. There, at one mean-value k-point, away from Γ, VASP relaxed eleven defect structures with PBEsol, and then, with r²SCAN, the best at each charge that the defect held. A relaxation stops, often at its first step in the second functional, once it is predicted to gain under 4 meV more in the first or 8 meV in the second, and that gain is counted. One that runs out of steps may have up to 50 meV left. The size correction (after Kumagai and Oba) uses a static permittivity of 7.5 to 11.3 by axis.", "The remaining notes are on the crystal's structure and ground state.", "The gap in r²SCAN is typically 20 to 30% too narrow, by our tests."], "caution": "Some of these results are doubtful; see the notes after them.", "values": {"host_band_gap_eV": 6.66, "stable_charges": [1, 0, -1], "further_charges_may_be_stable": true, "transition_levels": [{"charges": "+1/0", "above_valence_band_eV": 4.32, "below_conduction_band_eV": 2.34}, {"charges": "0/-1", "above_valence_band_eV": 5.42, "below_conduction_band_eV": 1.24}], "formation_energy_with_fermi_level_at_valence_band_top_eV": {"+1": -3.62, "0": 0.7, "-1": 6.12}, "formation_energy_with_fermi_level_in_mid_gap_eV": -0.29, "growth_for_these_energies": {"favours_the_defect": "most", "chemical_potentials_from_elements_at_0_K_eV": {"F": -6.16}, "in_equilibrium_with": ["elemental Y", "solid Y₂O₃ from the Materials Project"]}, "opposite_growth": {"chemical_potentials_from_elements_at_0_K_eV": {"F": -3.3}, "in_equilibrium_with": ["O₂ gas at 1000 K and 1 bar", "solid Y₃O₂F₅ (structure by analogy)"], "adds_to_formation_energy_eV": 2.86}, "unpaired_electrons": {"+1": 0, "0": 1, "-1": 0}, "capture_of_a_carrier": {"charge_before": 0, "captures": "hole", "zero_phonon_line_eV": 4.32, "relaxation_energy_eV": 1.36, "mean_phonon_energy_meV": 42, "huang_rhys_factor": null, "classical_barrier_to_nonradiative_capture_eV": null, "emission_peak_if_radiative_eV": 2.96, "emission_width_at_300_K_eV": 0.69}}, "structure": {"cell": {"a": 5.607, "b": 5.502, "c": 5.596, "beta": 99.7}, "sites": [["Y", "4e", 0.1953, 0.0245, 0.2863], ["O", "4e", 0.036, 0.7478, 0.51], ["F", "4e", 0.4468, 0.1868, 0.6422]], "relaxed_in": "r²SCAN", "starting_structure": "a calculated one from the Alexandria database"}, "ground_state": {"method": "r²SCAN", "program": "our DFT code", "energy_above_hull_meV_per_atom": 6, "magnetic_order": "none"}, "notes_on_the_results": {"notes": ["Aligned by the mean electrostatic potential, HSE06's valence-band top lies 0.74 eV below r²SCAN's, and its conduction-band bottom 0.32 eV above r²SCAN's, whose gap is 5.60 eV with the supercell's settings. Unless it is said below, a deep level stays put while those edges move, so its depth changes by that edge's shift.", "The formation energies and levels are from single points in our DFT code with r²SCAN, at the same k-point, on the structures that VASP relaxed: the perfect cell's and the defect's at charges of +1, 0, −1, −2 and −3. The elements' energies are our DFT code's too, as the chemical potentials are. The structures, the spins, the orbitals that decide which states count and the relaxation that follows a capture are VASP's. So are r²SCAN's own gap and band edges above, and the energy by which the perfect crystal traps a carrier, which therefore compares only roughly with the energies here.", "At a charge of +1, its 3 nearest Y (at first 2.30 to 2.41 Å away) move about 0.15 Å outwards, its nearest O (at first 2.72 Å away) moves about 0.25 Å inwards, and its nearest F (at first 2.73 Å away) moves about 0.2 Å inwards. At a charge of 0, with one unpaired electron and 77% of the atoms' spin on three Y, its 3 nearest Y (at first 2.30 to 2.41 Å away) move by under 0.05 Å on average, its nearest O (at first 2.72 Å away) moves about 0.05 Å inwards, and its nearest F (at first 2.73 Å away) moves by under 0.05 Å on average. At a charge of −1, its 3 nearest Y (at first 2.30 to 2.41 Å away) move about 0.1 Å inwards, its nearest O (at first 2.72 Å away) moves by under 0.05 Å on average, and its nearest F (at first 2.73 Å away) moves about 0.05 Å outwards. At a charge of −2, with one unpaired electron and 38% of the atoms' spin on two Y, its 3 nearest Y (at first 2.30 to 2.41 Å away) move about 0.15 Å inwards, its nearest O (at first 2.72 Å away) moves about 0.1 Å outwards, and its nearest F (at first 2.73 Å away) moves by under 0.05 Å on average. At a charge of −3, its 3 nearest Y (at first 2.30 to 2.41 Å away) move about 0.1 Å inwards, its nearest O (at first 2.72 Å away) moves about 0.1 Å outwards, and its nearest F (at first 2.73 Å away) moves by under 0.05 Å on average.", "At a charge of 0 the defect can capture a hole from the valence-band top, which frees 4.32 eV. The atoms then move, by 3.8 amu^½ Å in mass-weighted distance, and give 1.36 eV to phonons, so the emission peaks at 2.96 eV. Of that relaxation, 0.45 eV is the correction for the cell's size, mostly for the ions' polarisation beyond it. The motion and its forces are only those within the cell. By the forces that set off that motion, the phonons' mean energy is 42 meV. That makes the band 0.56 eV wide at half its height in the cold, and 0.69 eV at 300 K. The classical barrier to capture and the Huang–Rhys factor are too sensitive to the small forces that were left on the initial structure to be given. Any error in HSE06's gap passes into these energies. Stiff modes rule the phonons' mean energy, so a Huang–Rhys factor made from it would be a lower bound. The hole is taken from its band's edge, though by this method it first traps itself in this crystal, by 0.79 eV, which would lower the zero-phonon line by as much. In our tests in GaN, this method's emission peaks were 0.15 to 0.9 eV too low.", "At a charge of −2 or −3 the defect has more electrons than its kind usually holds. The extra electrons may be trapped on the host's atoms beside it, and no run shows whether they would be lower if trapped far away.", "A charge more negative than −1 would be unusual for this defect, and isn't counted. Whether a charge more negative than −1 is stable isn't known, since that turns on an energy that this method can't give.", "These numbers aren't settled, and are only for information. With the Fermi level at the valence-band top, the formation energy came out at 12.46 eV at a charge of −2 and 19.12 eV at −3. Counted from the valence-band top, the runs put the level (−1/−2) at 6.35 eV and the level (−2/−3) at 6.65 eV.", "F₂ and O₂ are taken as no richer than at 1000 K and 1 bar, and all else is at 0 K. With the Fermi level less than 3.62 eV above the valence-band top, or less than 0.54 eV below the conduction-band bottom, its energy is below zero, so it would form until it had pushed the Fermi level back.", "HSE06 often makes so wide a gap too narrow, by a few tenths of an eV or, in the widest, by over 2 eV, so levels may lie further from one edge or both than is given, and one just inside the true gap may be missed. The edges' error also passes into the formation energies of charged states, and of those with a shallow or localised carrier.", "The remaining notes are on the crystal's structure and ground state.", "The crystal lies 6 meV per atom above another structure of this formula, a measured one (COD 2106385) in space group R-3m."]}, "run_times": {"this_property": ["Our DFT code, r²SCAN single point, 7 runs: from 8 s (12 atoms, 60 k-points) to 45 s (71 atoms, 1 k-point, charged cell) on 4 vCPUs, summing to 3.3 min.", "Our DFT code, HSE06 single point with band energies (12 atoms, 36 k-points, bands at 5 k-points): 42 s on 16 vCPUs (AMD EPYC).", "Our DFT code, r²SCAN single point with band energies (12 atoms, 126 k-points, bands at 4 k-points): 10 s on 4 vCPUs (AMD EPYC).", "Our DFT code, r²SCAN DFPT Γ-point phonons, permittivity and Born charges with their ground state (12 atoms, 60 k-points, further k-points of its own for the field's response): 19 s on 16 vCPUs (AMD EPYC).", "pydefect, finite-size charge corrections, 14 runs: 3 s each on 4 vCPUs (AMD EPYC), summing to 42 s.", "Its runs, timed or not, include those on the perfect crystal, and any on an element, but not those behind its hull of competing phases."]}}